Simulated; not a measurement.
{"formula": "Ag2Nb(S2)(P2S6)", "space_group": "Pnma", "property": "the gap and the moments in a hybrid functional", "method": {"name": "a hybrid functional, starting from the crystal as relaxed in r²SCAN", "program": "dft", "settings": {"hybrid": "r2SCAN0"}, "run_in": "r²SCAN0", "as_run": ["The DFT code calculated the crystal as relaxed in r²SCAN, with no atom moved, in r²SCAN0, which has 25% exact exchange at every range, with the rest of exchange and correlation from r²SCAN."], "in_general": "Bands and any moments are made self-consistent in the hybrid from the ground state's magnetic order, with atoms held and without spin–orbit coupling. The less a crystal screens, the more exact exchange it needs. In our tests against 125 nonmagnetic solids' measured gaps, HSE06 was mostly nearer where PBE0 gave under 5 eV, which averaged 0.5 too wide. PBE0 was nearer above. Beyond 6.5 eV both fell short. The DFT code gives the levels and the moments, and our own scripts find the band edges among them."}, "notes": ["The DFT code calculated the crystal as relaxed in r²SCAN, with no atom moved, in r²SCAN0, which has 25% exact exchange at every range, with the rest of exchange and correlation from r²SCAN."], "structure": {"cell": {"a": 12.395, "b": 26.633, "c": 6.813}, "sites": [["Ag", "8d", 0.0819, 0.0552, -0.0039], ["Ag", "8d", 0.1559, 0.0395, 0.5436], ["Nb", "8d", 0.1385, 0.696, 0.9753], ["P", "8d", 0.1128, 0.6064, 0.3172], ["P", "8d", 0.1646, 0.6073, 0.6352], ["S", "4c", 0.0268, 0.25, 0.049], ["S", "4c", 0.1963, 0.25, 0.5051], ["S", "4c", 0.2911, 0.25, 0.7453], ["S", "4c", 0.4335, 0.25, 0.2084], ["S", "8d", 0.0136, 0.6644, 0.2591], ["S", "8d", 0.0284, 0.6215, 0.7892], ["S", "8d", 0.0373, 0.538, 0.2902], ["S", "8d", 0.2469, 0.541, 0.6813], ["S", "8d", 0.2373, 0.166, 0.1872], ["S", "8d", 0.2475, 0.6206, 0.1576]], "relaxed_in": "r²SCAN", "starting_structure": "a measured one from the Crystallography Open Database"}, "values": {"band_gap_by_r²SCAN0_in_eV": 3.54}, "notes_on_the_results": {"notes": ["Band gap (r²SCAN0): 3.54 eV, indirect, from Γ to a point near k = (0, 0, 0.17). At their nearest, the two edges' k-points lie 0.15 Å⁻¹ apart. The least direct gap is 3.59 eV, at Γ. r²SCAN's own gap is 1.91 eV, and its least direct gap is 1.94 eV. Here k is in the reciprocal axes of the conventional cell."]}, "run_times": {"this_calculation": ["r²SCAN0 single point with band energies (104 atoms, 4 k-points, bands at 1 k-point): 4.9 min on 32 vCPUs (Intel Xeon)."]}}